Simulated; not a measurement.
{"formula": "TiPdCuAu", "space_group": "I-4m2", "property": "magnetic moments under pressure", "method": {"name": "r²SCAN, from cells of slightly less and more volume with the shape and atoms relaxed, at 0 K", "program": "dft", "known_error": "In our tests of r²SCAN on three strongly magnetic metals, the net moment's fall with pressure was within 12% of the measured one in two of them, but three times too small in YFe₂, and in 29 crystals whose d ln m/d ln V was 1 or more, another meta-GGA found no magnetic order in half, and typically differed by a factor of two in the rest."}, "notes": ["The values leave out spin–orbit coupling.", "The remaining notes are on the crystal's structure and ground state.", "r²SCAN can give a metal moments that are too large, or that the real one lacks, and can choose the wrong order."], "caution": "The crystal's structure or ground state is in some doubt; see the notes after the results.", "values": {"log_moment_slope_with_log_volume": 1.38, "hydrostatic_bulk_modulus_GPa": 171}, "structure": {"cell": {"a": 3.797, "c": 8.218}, "sites": [["Ti", "2a", 0, 0, 0], ["Pd", "2b", 0, 0, 0.5], ["Cu", "2c", 0, 0.5, 0.25], ["Au", "2d", 0, 0.5, 0.75]], "relaxed_in": "r²SCAN", "starting_structure": "a calculated one from the Alexandria database"}, "ground_state": {"method": "r²SCAN", "program": "dft", "energy_above_hull_meV_per_atom": 84, "magnetic_order": "ferromagnetic", "kind_of_order_is_decided_in_this_method": false}, "notes_on_the_results": {"notes": ["With 2% less and more volume (steps of 0.02 in ln V), and the shape and atoms relaxed, in the same magnetic order, the pressure changes by +3.60 and −3.25 GPa, which is a bulk modulus of 171 GPa. Each 1% of volume changes a by 0.32% and c by 0.35%.", "The integral of the spin density's size, which is 0.18 μB per atom, changes by −2.63% when squeezed and by +2.88% when stretched, so d ln m/d ln V is 1.38. The net moment changes by −0.013 and +0.015 μB per formula unit.", "The remaining notes are on the crystal's structure and ground state.", "The magnetic order is undecided, since the lowest states are too close to rank with confidence."]}, "run_times": {"this_property": ["r²SCAN relaxation in a fixed cell, 7 runs (4 atoms, 3,888 k-points, spin-polarised, 1 step): 17 to 27 s each on 16 vCPUs (Intel Xeon), summing to 2.6 min."]}}